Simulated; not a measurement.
{"formula": "Ba4IrCuZn2", "space_group": "P-6m2", "property": "Bader charges", "method": {"name": "r²SCAN+rVV10, with Bader's analysis of the density", "program": "our DFT code", "known_error": "In our tests on over 100 crystals, our DFT code's and VASP's mean charges of an element differed by 0.01 e in the median, and by about 0.3 e at most, in perchlorates, where our DFT code's match a calculation with all the electrons."}, "notes": ["Sites are numbered by element in the order of the structure's list, and are given only where an element's atoms differ by 0.05 e or more.", "A Bader charge is not an oxidation state: in a salt it's usually smaller, and in an alloy it also counts how the atoms share the space.", "Our own script averages the atoms' charges, and gives any maximum of the density on a bond between two like atoms of a non-metal or metalloid to those atoms.", "Electrons between the atoms, as in an electride, count as an atom's unless the density has a maximum there.", "The values leave out spin–orbit coupling."], "structure": {"cell": {"a": 4.454, "c": 16.927}, "sites": [["Ba", "2g", 0, 0, 0.3746], ["Ba", "2h", "1/3", "2/3", 0.1219], ["Ir", "1e", "2/3", "1/3", 0], ["Cu", "1f", "2/3", "1/3", 0.5], ["Zn", "1a", 0, 0, 0], ["Zn", "1d", "1/3", "2/3", 0.5]], "relaxed_in": "r²SCAN+rVV10", "starting_structure": "a calculated one from the Open Quantum Materials Database"}, "values": {"mean_charges_e": {"Ba": 0.79, "Ir": -1.58, "Cu": -0.84, "Zn": -0.37}, "charges_of_unlike_sites_e": {"Ba1": 0.67, "Ba2": 0.91, "Zn1": -0.08, "Zn2": -0.66}, "mean_basin_volumes_Å3": {"Ba": 46.7, "Ir": 33.2, "Cu": 25.2, "Zn": 22.7}}, "ground_state": {"method": "r²SCAN+rVV10", "program": "our DFT code", "energy_above_hull_meV_per_atom": 19, "magnetic_order": "none"}, "run_times": {"this_property": ["Our DFT code, r²SCAN+rVV10 single point with Bader charges (8 atoms, 363 k-points): 48 s on 4 vCPUs (AMD EPYC)."]}}